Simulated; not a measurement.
{"formula": "MgAl2Si6O16", "space_group": "P1", "property": "Seebeck coefficient against doping and temperature", "of": {"carriers": "electrons"}, "method": {"name": "Boltzmann equation at a constant relaxation time, on HSE06's bands with spin–orbit coupling, as our own script fitted them to its levels and r²SCAN's", "program": "The DFT code and BoltzTraP2 26.3.1", "known_error": "In our only tests with gaps over 1 eV in r²SCAN, on three oxides and TiCoSb, whose gaps reach 2.2 eV, it fell short of all 14 measured coefficients, typically by a third. Our checks add no k-points between the lines that a note describes, so a value can occasionally be off by several times what they show, above all where many bands cross near an edge, as in a supercell."}, "notes": ["Each mass is that of one parabolic band with as many electrons and the same conductivity or Seebeck coefficient.", "The values without an axis are for grains of all orientations side by side. In so low a symmetry the axes are the conductivity's principal ones, which are found anew at each doping and temperature.", "While one sign of carrier conducts, the coefficient depends on how the relaxation time changes with energy, and not on its length. The second set of values has scattering in proportion to the density of states, which in doped crystals missed measurements by more, nearly always falling short, and sometimes had the wrong sign.", "The highest power factor is sought among the dopings of 10¹⁷ to 10²¹ per cm³ that give the coefficient the carriers' own sign, and leave the Fermi level within 0.5 eV of the gap.", "Doping only moves the Fermi level in the static crystal's bands, which is crude at 10²¹ per cm³. Phonon drag and polarons are left out, and whether the crystal can be so doped or so heated isn't calculated.", "The remaining notes are on the crystal's structure and ground state.", "The gap in r²SCAN is typically 20 to 30% too narrow, by our tests."], "caution": "Some of these results are doubtful; see the notes after them.", "values": {"net_doping_per_cm3": [1e+18, 1e+19, 1e+20, 1e+21], "seebeck_coefficient_microvolt_per_K": {"300 K": [-412, -220, -72, null], "600 K": [-501, -306, -130, null], "900 K": [-554, -357, -172, null]}, "seebeck_coefficient_with_scattering_by_density_of_states_microvolt_per_K": {"300 K": [-367, -179, -48, null], "600 K": [-455, -261, -93, null], "900 K": [-506, -310, -130, null]}, "seebeck_coefficient_by_axis_microvolt_per_K": {"best conducting": {"300 K": [-412, -220, -72, null], "600 K": [-502, -306, -130, null], "900 K": [-556, -359, -174, null]}, "second": {"300 K": [-412, -220, -72, null], "600 K": [-501, -305, -129, null], "900 K": [-554, -357, -172, null]}, "third": {"300 K": [-411, -220, -72, null], "600 K": [-501, -305, -129, null], "900 K": [-553, -356, -170, null]}}, "conductivity_over_relaxation_time_1e18_per_ohm_m_s": {"300 K": [0.053, 0.52, 5.1, null], "600 K": [0.051, 0.51, 5.0, null], "900 K": [0.05, 0.5, 4.9, null]}, "conductivity_over_relaxation_time_by_axis_1e18_per_ohm_m_s": {"best conducting": {"300 K": [0.054, 0.54, 5.3, null], "600 K": [0.053, 0.53, 5.2, null], "900 K": [0.052, 0.52, 5.1, null]}, "second": {"300 K": [0.053, 0.53, 5.1, null], "600 K": [0.052, 0.51, 5.0, null], "900 K": [0.05, 0.5, 4.9, null]}, "third": {"300 K": [0.051, 0.51, 4.9, null], "600 K": [0.05, 0.49, 4.8, null], "900 K": [0.048, 0.48, 4.7, null]}}, "fermi_level_above_the_conduction_band_bottom_eV": {"300 K": [-0.06, 0.01, 0.14, null], "600 K": [-0.17, -0.05, 0.13, null], "900 K": [-0.31, -0.12, 0.1, null]}, "conductivity_mass_in_electron_masses": {"300 K": [0.54, 0.54, 0.55, null], "600 K": [0.55, 0.55, 0.56, null], "900 K": [0.56, 0.56, 0.57, null]}, "seebeck_mass_in_electron_masses": {"300 K": [0.53, 0.53, 0.53, null], "600 K": [0.53, 0.53, 0.54, null], "900 K": [0.54, 0.54, 0.54, null]}, "highest_power_factor_over_relaxation_time_1e10_W_per_m_K2_s": {"300 K": 3.0, "600 K": 8.4, "900 K": 15}, "doping_at_that_power_factor_per_cm3": {"300 K": 4e+19, "600 K": 9e+19, "900 K": 2e+20}, "seebeck_coefficient_at_that_power_factor_microvolt_per_K": {"300 K": -128, "600 K": -134, "900 K": -137}, "gap_of_these_bands_eV": 6.67}, "structure": {"cell": {"a": 5.103, "b": 8.197, "c": 8.265, "alpha": 88.02, "beta": 89.12, "gamma": 85.61}, "sites": [["Mg", "1a", -0.0093, -0.0064, 0.0057], ["Al", "1a", 0.0727, 0.0368, 0.6625], ["Al", "1a", 0.7637, 0.7348, 0.1913], ["Si", "1a", 0.1948, 0.4015, 0.5255], ["Si", "1a", 0.2683, 0.2539, 0.189], ["Si", "1a", 0.267, 0.8916, 0.3342], ["Si", "1a", 0.5765, 0.8895, 0.831], ["Si", "1a", 0.7009, 0.5427, 0.6767], ["Si", "1a", 0.765, 0.3877, 0.029], ["O", "1a", 0.0564, 0.8386, 0.2008], ["O", "1a", 0.1326, 0.2325, 0.6097], ["O", "1a", 0.1253, 0.9094, 0.5055], ["O", "1a", 0.2293, 0.3823, 0.3297], ["O", "1a", 0.2721, 0.9643, 0.8332], ["O", "1a", 0.343, 0.071, 0.2556], ["O", "1a", 0.4622, 0.464, 0.593], ["O", "1a", 0.4892, 0.3058, 0.0601], ["O", "1a", 0.5293, 0.7732, 0.3385], ["O", "1a", 0.6112, 0.7278, 0.7257], ["O", "1a", 0.6708, 0.8537, 0.0152], ["O", "1a", 0.7875, 0.4357, 0.8398], ["O", "1a", 0.7772, 0.0251, 0.7731], ["O", "1a", 0.8087, 0.5334, 0.1419], ["O", "1a", 0.9533, 0.5393, 0.5555], ["O", "1a", 0.9974, 0.2367, 0.0783]], "relaxed_in": "r²SCAN", "starting_structure": "a calculated one from the Alexandria database"}, "ground_state": {"method": "r²SCAN", "program": "dft", "energy_above_hull_meV_per_atom": 57, "magnetic_order": "none"}, "notes_on_the_results": {"notes": ["The bands are r²SCAN's, corrected by a fit to HSE06's own levels at 38 k-points. Near the edges the fit misses a point that is left out of it by about 1 meV, on average.", "The bands have a gap of 6.67 eV, against a gap of 5.51 eV in r²SCAN with spin–orbit coupling.", "Within 0.3 eV of their bottom, the conduction bands have minima at Γ (one valley).", "The sums count the calculated bands' states within 1.2 eV of the band edges, with BoltzTraP2's limit on the Fermi function's argument (fd._FD_XMAX) set to 60. For the second set, our script finds the mean squared velocity at each energy in bins of 0.005 meV, on up to eight randomly shifted k-meshes.", "BoltzTraP2 interpolated the bands from 740 k-points that symmetry leaves distinct, and misses further points near the edges by about 1 meV. The crystal's lattice planes lie up to 8.3 Å apart, so each k-point near a band edge was put on a line of 16 across the zone, at right angles to those planes. As a check, the sums were repeated with lines of half as many, and with a Fourier series that is smoother from one line to the next, each time with other random shifts. That changes the given tables of Seebeck coefficients and conductivities by 1% or less, with a coefficient's size taken as at least 86 μV/K and at most 500.", "A null Seebeck coefficient at one doping is where the Fermi level would lie over 0.5 eV beyond the gap, which wasn't calculated."]}, "run_times": {"this_property": ["r²SCAN+SOC single point with band energies, 4 runs (25 atoms, 32 k-points): from 40 s (bands at 8 k-points) to 2.1 min (bands at 105 k-points) on 16 vCPUs (Intel Xeon), summing to 6.0 min.", "Gaussian-process model of a hybrid's correction to the bands, 3 runs: 1 to 2 s each on 4 vCPUs (AMD EPYC), summing to 5 s.", "HSE06+SOC single point with band energies, 2 runs (25 atoms, 12 k-points, light settings): 6.3 min (bands at 12 k-points) and 9.1 min (bands at 18 k-points) on 16 vCPUs (Intel Xeon).", "r²SCAN+SOC single point with band energies, 5 runs (25 atoms, 32 k-points): from 2.4 min to 4.6 min (both of those: bands at 108 k-points) on 16 vCPUs (Intel Xeon), summing to 16 min.", "BoltzTraP2, band interpolation and Boltzmann transport, 3 runs (25 atoms, 26 bands): from 44 s to 53 s (both of those: 740 irreducible k-points) on 4 vCPUs (AMD EPYC), summing to 2.5 min.", "BoltzTraP2, band interpolation and search for valleys (25 atoms, 26 bands, 207 irreducible k-points): 7 s on 4 vCPUs (AMD EPYC).", "Together these used 10 vCPU-hours."]}}